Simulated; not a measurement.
{"material": "amorphous Ba₀.₈Ta₀.₂O₁.₃ on GaN", "family": "amorphous insulators on GaN and silicon carbide", "design": {"channel": "GaN", "host": "Ba", "guest": "Ta", "share": 0.2, "nitrogen": 0}, "what": "band alignment of amorphous Ba₀.₈Ta₀.₂O₁.₃ on GaN(0001)", "method": "The line-up is the mean of 10 stacks in r²SCAN, and the insulator's edges are the median of 6 vibrating cells in dielectric-dependent PBE0. All were quenched with the learned potential PET-MAD. The channel's edges are HSE06's, with spin–orbit coupling. The code is our DFT code, but for the channel's lattice and spin–orbit shift and the permittivity, which are VASP's. The interfaces are abrupt, with no interlayer. A stack has a gap if r²SCAN gives it over 0.3 eV at its one k-point. The others are averaged in, and the barriers are unsound if they are the majority. VASP is version 6.6.1, in our patched build r9 for the channel, and our patched build r10 for the permittivity. Stacks and cells of the glass are tested by their structures, with limits of our own, and those that fail are left out of the means. A stack fails if no chain of bonds leads through its insulator, if it holds a molecule of N₂, or if it partly crystallised. A cell of the glass fails for either of the last two reasons, and also counts as partly crystallised if neighbouring cations' bond-order vectors q₆ overlap by over 0.5 on average. One with a bond between two anions is also run in r²SCAN on 2×2×2 k-points, and fails unless it has a gap of at least 0.5 eV there. Any that fail several tests are counted under only one. The method's own check against measurements was made without these tests. In 1 of the 6 cells of the glass that count, the relaxation stopped with a force of over 0.1 eV/Å left. The largest is 0.17 eV/Å. PET-MAD gives forces in two ways, as the gradient of its energy and by a quicker direct prediction, which needn't agree with it. The glass alone was quenched with the gradient. The stacks, and the glasses in the method's own check against measurements, were quenched with the direct forces. On average, the middles of the stacks' films are 84% as dense as the glass. The optical permittivity is from r²SCAN in VASP.", "check_against_measurements": {"summary": "Barriers for holes were compared with 18 photoemission values from three groups, mostly of simple oxides on GaN. A change of insulator within one group's values was 0.63 eV off, against 1.03 eV for predicting no change, but among the metal oxides alone it was hardly better than predicting no change. Barriers for electrons failed the same check (1.6 eV off, no better than no change), and oxynitrides, the interface's own dipole and the other properties are unchecked.", "properties": {"barrier for holes": {"bar": "missed, with an error in a change of 0.63 eV, where 0.5 was allowed and predicting no change gives 1.03", "least_change_taken_as_resolved": "0.65 eV"}}, "failed": {"barrier for electrons": "an error in a change of 1.63 eV, against a bar of 0.50 and 1.60 for predicting no change"}}, "known_limit": "Against 12 measured cases on GaN and SiC, ten of this method's conduction edges were within about 0.8 eV, as often high as low. MgO's was about 3 eV too low, and that of an oxide of Al and Ti 1.5 eV too high. So a change in the barrier for electrons between insulators was no better than predicting none.", "caveats": ["By our own rule, a cell is partly crystallised if its cations' strongest Bragg peak is over half a perfect crystal's. Glassy ones have 0.15 to 0.4 of it, and some lie between.", "The hybrid's gaps of these glasses can miss those of real films by about 2 eV either way. Silica's is 9.9 eV against a measured 8.9 (Afanas'ev and Stesmans, 2000), and MgO's barriers on GaN are 2.3 eV for holes and 0.1 for electrons, against a measured 1.2 and 2.8 (Supardan and colleagues, 2019)."], "percent_of_stacks_with_a_gap": 100.0, "channel_gap_ev": 3.154, "values": {"electron_barrier_ev": 1.436, "hole_barrier_ev": 0.094, "insulator_gap_ev": 4.684, "density_g_cm3": 5.574, "optical_permittivity": 3.395}, "standard_errors_of_sampling": {"electron_barrier_ev": 0.123, "hole_barrier_ev": 0.122, "insulator_gap_ev": 0.102, "density_g_cm3": 0.055, "optical_permittivity": 0.035}, "tests_of_the_structures": {"stacks": {"calculated": 10, "passed": 10}, "cells_of_the_glass": {"calculated": 6, "passed": 6}}, "definitions": "The barrier for holes is the channel's valence edge less the insulator's, and that for electrons is the insulator's conduction edge less the channel's. By our own rule, the glass's valence edge passes over one filled level for every 20 anions, which in oxides usually puts it 0.2 to 0.7 eV under the highest, and with nitrogen can put it further. Its conduction edge passes over up to as many empty levels that are spread over fewer than ten atoms.", "run_times": ["r²SCAN and HSE06 on the channel's crystal in our DFT code (4 atoms): 11 s on 16 vCPUs (Intel Xeon).", "melt and quench of the insulator on the channel with PET-MAD, 10 runs (269 atoms): 877 to 1,383 s each on 16 vCPUs (AMD EPYC, Intel Xeon).", "r²SCAN relaxation of the stack in our DFT code, 10 runs (359 atoms): 505 to 1,134 s each on 16 vCPUs (Intel Xeon).", "melt, quench and vibrations of the glass with PET-MAD, on its energy's gradient, 6 runs (92 atoms): 3,122 to 3,246 s each on 4 vCPUs (AMD EPYC).", "r²SCAN relaxation of the glass in our DFT code, 6 runs (92 atoms): 206 to 1,725 s each on 16 vCPUs (AMD EPYC, Intel Xeon).", "levels of the glass in our DFT code, once with HSE06 and twice with dielectric-dependent PBE0, 6 runs (92 atoms): 307 to 773 s each on 16 vCPUs (AMD EPYC, Intel Xeon)."]}